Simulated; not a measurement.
{"formula": "PbTa4O11", "space_group": "R32", "property": "lattice thermal conductivity", "of": {"temperature_K": 300}, "method": {"name": "the phonons' Boltzmann equation with three-phonon, four-phonon and isotope scattering, and wave-like tunnelling between branches, on forces from r²SCAN", "program": "The DFT code, phono3py 4.13 and FourPhonon 1.3, with our own scripts for the force constants", "known_error": "In our test of r²SCAN near 300 K on 7 crystals with such strongly damped phonons, it was typically a factor of 1.4 from the measured value, and mostly too low."}, "notes": ["The conductivity is a mean over directions, for the perfect lattice as it is at 0 K, whether or not that survives to this temperature.", "The force constants were fitted to the forces in 48 randomly displaced supercells, with Born charges found by perturbation theory with r²SCAN.", "The strongest bonds set the cubic forces' share, which says little of a loosely held atom.", "The carriers' medians are weighted by the heat that each mode carries, and that of the free path needn't be the product of the other two. These medians follow whichever modes still carry the heat, so more scattering can raise them.", "Branches are counted from the lowest at each wavevector.", "The phonons' mesh has 147 wavevectors, and a listed mode's share of the heat is that of all its equivalent wavevectors together. The modes nearest Γ also stand for the longer waves that the mesh misses, so their shares, and those of the lowest frequencies, depend on the mesh. The four-phonon rates are sampled at random, so the lifetime and share of a mode that is scattered mostly that way can be far off.", "Tunnelling between branches is in the conductivity, and is left out of the shares of the heat and of the medians.", "An element's sites are numbered in the order in which the structure lists them.", "Wavevectors q are in the reciprocal axes of the conventional cell.", "The vibrations are calculated without spin–orbit coupling, which can shift them with such heavy atoms.", "The remaining notes are on the crystal's structure and ground state.", "In a wide-gap oxide of Ti, V, Nb, Ta, Mo or W, the gap in r²SCAN is typically 0 to 15% below the measured edge of absorption, by our tests."], "caution": "Some of these results are doubtful; see the notes after them.", "structure": {"cell": {"a": 6.245, "c": 36.943}, "sites": [["Pb", "6c", 0, 0, 0.082], ["Ta", "6c", 0, 0, 0.2506], ["Ta", "9d", 0.3683, 0, 0], ["Ta", "9e", 0.6429, 0, 0.5], ["O", "6c", 0, 0, 0.1562], ["O", "6c", 0, 0, 0.3434], ["O", "9d", 0.7511, 0, 0], ["O", "9e", 0.2439, 0, 0.5], ["O", "18f", 0.0257, 0.2687, 0.2811], ["O", "18f", 0.0518, 0.7718, 0.7817]], "relaxed_in": "r²SCAN", "starting_structure": "a measured one from the Crystallography Open Database"}, "values": {"conductivity_W_per_m_K": 1.8, "conductivity_by_axis_W_per_m_K": {"a": 1.5, "b": 1.5, "c": 2.5}, "isotopically_pure_conductivity_W_per_m_K": 1.8, "conductivity_in_100_nm_grains_W_per_m_K": 1.6, "conductivity_by_axis_within_one_100_nm_grain_W_per_m_K": {"a": 1.4, "b": 1.4, "c": 2.1}, "frequency_below_which_heat_is_carried_in_100_nm_grains_cm-1": {"50%": 88, "90%": 293}, "percent_of_heat_by_the_lowest_three_branches_in_100_nm_grains": 31, "lattice_thermal_diffusivity_mm2_per_s": 0.75, "isochoric_heat_capacity_MJ_per_m3_K": 2.43, "heat_carriers": {"median_free_path_nm": 4.9, "median_speed_km_per_s": 2.4, "median_lifetime_ps": 2.2, "percent_of_heat_capacity_that_carries_half_the_heat": 1.4}, "frequency_below_which_heat_is_carried_cm-1": {"50%": 73, "90%": 257}, "percent_of_heat_by_frequency_cm-1": {"0 to 50": 39, "50 to 100": 28, "100 to 150": 17, "150 to 200": 4, "200 to 250": 3, "250 to 300": 2, "300 to 350": 2, "350 to 400": 1, "400 to 450": 1, "over 450": 4}, "percent_of_heat_by_branch": {"1": 12, "2": 24, "3": 2, "4": 1, "5": 7, "6": 1, "7 to 96": 53}, "modes_that_carry_the_most_heat": [{"branch": 2, "at": "q = (1/7, 0, 0)", "equivalent_wavevectors": 6, "frequency_cm-1": 27, "speed_km_per_s": 2.8, "lifetime_ps": 22, "percent_of_heat": 10.8}, {"branch": 5, "at": "q = (0, 0, 1)", "equivalent_wavevectors": 2, "frequency_cm-1": 50, "speed_km_per_s": 3.7, "lifetime_ps": 19, "percent_of_heat": 6.7}, {"branch": 2, "at": "q = (0, 0, 1)", "equivalent_wavevectors": 2, "frequency_cm-1": 28, "speed_km_per_s": 2.6, "lifetime_ps": 38, "percent_of_heat": 6.6}, {"branch": 1, "at": "q = (0, 0, 1)", "equivalent_wavevectors": 2, "frequency_cm-1": 28, "speed_km_per_s": 2.8, "lifetime_ps": 25, "percent_of_heat": 5.0}, {"branch": 1, "at": "q = (0, 1/7, 1)", "equivalent_wavevectors": 6, "frequency_cm-1": 30, "speed_km_per_s": 2.4, "lifetime_ps": 6.3, "percent_of_heat": 2.2}, {"branch": 1, "at": "q = (1/7, 0, 0)", "equivalent_wavevectors": 6, "frequency_cm-1": 18, "speed_km_per_s": 2.7, "lifetime_ps": 4.1, "percent_of_heat": 1.8}, {"branch": 2, "at": "q = (1/7, 0, 1)", "equivalent_wavevectors": 6, "frequency_cm-1": 35, "speed_km_per_s": 2.4, "lifetime_ps": 5.0, "percent_of_heat": 1.7}, {"branch": 2, "at": "q = (1/7, 1/7, 0)", "equivalent_wavevectors": 6, "frequency_cm-1": 42, "speed_km_per_s": 1.7, "lifetime_ps": 12, "percent_of_heat": 1.6}], "heat_capacity_weighted_anharmonic_linewidth_percent_of_frequency": 4.4, "cubic_forces_at_classical_thermal_displacements_percent_of_harmonic": 13, "four_phonon_percent_of_heat_carrying_phonons_scattering": 20, "tunnelling_percent_of_conductivity": 38}, "ground_state": {"method": "r²SCAN", "program": "dft", "energy_above_hull_meV_per_atom": 0, "magnetic_order": "none"}, "notes_on_the_results": {"notes": ["The conductivity would be 20% higher without four-phonon scattering, and unchanged in the relaxation-time approximation.", "Our own correction for the longest sound waves, which phono3py's mesh samples poorly, gives 11% of the conductivity.", "The grains' walls are taken to scatter every phonon. The conductivity in grains includes 0.69 W/(m K) of tunnelling, which was calculated again with the walls' scattering added to the modes' widths. The values by axis within one grain include tunnelling.", "Tunnelling isn't calculated again for the mean values without four-phonon scattering and with one isotope of each element, but is held at 0.69 W/(m K).", "By the fitted force constants, the lowest optical mode at Γ is 54 cm⁻¹, moving the atoms mostly perpendicular to c, with 56% of its kinetic energy on Pb and 38% on Ta (32% on Ta2); and the lowest mode of the waves that double the cell, at q = (0, 0, 3/2), is 38 cm⁻¹, moving the atoms mostly perpendicular to c, with 64% of its kinetic energy on Ta (51% on Ta2 and 11% on Ta1), 24% on Pb and 11% on O. Under 40 cm⁻¹ the fit can be off by tens of cm⁻¹, and can hide a weak instability. A mode can be low because its atoms are heavy, so these shares needn't show which atom is held most loosely.", "At 300 K its phonons are strongly damped. Heat then also shifts their frequencies, which is left out, and can change the value by a third or more.", "A separate calculation of its harmonic spectrum, by frozen waves, found no imaginary mode at its own wavevectors.", "The remaining notes are on the crystal's structure and ground state.", "The crystal's relaxation began in space group R3 with 32 atoms in the primitive cell, and ended within 0.03 Å of the higher symmetry of space group R32."]}, "run_times": {"this_property": ["Drawing of randomly displaced supercells: 2 s on 4 vCPUs (AMD EPYC).", "r²SCAN single point, 52 runs: from 7 s (96 atoms, 2 k-points) to 89 s (160 atoms, 6 k-points) on 16 vCPUs, summing to 19 min.", "r²SCAN DFPT permittivity and Born charges with their ground state (32 atoms, 32 k-points, further k-points of its own for the field's response): 19 s on 16 vCPUs (Intel Xeon).", "phono3py and FourPhonon, phonon Boltzmann transport with three-phonon scattering and randomly sampled four-phonon processes, after a fit of force constants to given forces (32 atoms, 147 three-phonon q-points): 7.2 min on 16 vCPUs (Intel Xeon).", "Together these used 7.1 vCPU-hours."]}}